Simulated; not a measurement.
{"material": "amorphous SiO₂/largely crystalline HfO₂ with an oxide layer of 75% Zr and 25% Sn", "family": "dipole layers between amorphous silica and largely crystalline hafnia", "design": {"dopant": "Zr", "codopant": "Sn", "share": 25}, "added_cations_1e14_per_cm2": {"Sn": 1.81, "Zr": 5.44}, "method": "Learned potentials made this structure. NEP89 quenched the two films, and PET-MAD relaxed them, and then, with every mass set to 25 u, melted the middle of the stack at 5000 K, held it at 3200 K for 4.5 ps, cooled it to 1400 K in 9 ps and then to 100 K, and relaxed it. r²SCAN at 500 eV (PAW, Γ point, dipole correction) then relaxed it for up to 12 steps, towards 0.12 eV/Å. Atoms tagged 0 stayed where the potentials put them, and those tagged 2 moved as one body. The undoped stacks' and crystalline oxides' values were calculated beforehand in the DFT code, with the same PAW files. A threshold shift is the vacuum step of a blank, which is the same stack with a layer of HfO₂, less this stack's.", "check_against_measurements": "This method missed its check: for six elements, differences between mean shifts were 0.32 V off, where 0.25 was allowed and predicting no change gives 0.44. That supports a large change's direction, and not its size. The other quantities are unchecked. No measured shift was compared for Sn. No measured shift was compared for Zr.", "limits": "There is no silicon channel, gate metal or fixed charge, and the layer was put at the interface by hand. The potentials have no explicit long-range electrostatics. PET-MAD's energies favour large dipoles more than r²SCAN's do, so it probably exaggerates differences between layers. The slab's free faces can set its gap. The melt's height is fixed by an assumed volume for each oxide, which the added thickness mostly repeats.", "note": "This is one small glass. Its step scatters from glass to glass by 0.6 to 1.2 V, depending on the layer, so only the mean of many is a prediction. A state's shares are as the DFT code divides it among the atoms, and another division would give other shares.", "zero_of_the_shifts": "The blank only adds HfO₂ to HfO₂, which should shift nothing, yet its vacuum step lies 0.26 ± 0.05 V from that of the stack with no layer, for an unknown cause. So the zero of these shifts is unsure by about that much, and those from the blank were mostly more negative than the measured ones. This layer's mean shift is negative from the blank and positive from the stack with no layer, so the calculation doesn't show which way it moves a threshold.", "threshold_shift_of_all_cells_V": {"mean": -0.15, "standard_error": 0.069, "cells": 124, "mean_from_the_stack_with_no_layer": 0.107}, "r2SCAN": {"vacuum_step_hafnia_less_silica_eV": -1.573, "slab_gap_eV": 3.339, "highest_filled_state_shares": {"O": 0.96, "Si": 0.0, "Hf": 0.04, "Zr": 0.01, "Sn": 0.0}, "lowest_empty_state_shares": {"O": 0.55, "Si": 0.03, "Hf": 0.01, "Zr": 0.05, "Sn": 0.36}, "threshold_shift_V": -0.071, "largest_force_left_eV_per_angstrom": 0.096, "dopants": {"Sn": {"effective_coordination_number": 3.97, "oxygen_bond_angstrom": 1.966, "share_of_its_oxygens_on_Si": 0.5, "share_of_its_oxygens_on_Hf": 0.12}, "Zr": {"effective_coordination_number": 4.72, "oxygen_bond_angstrom": 2.053, "share_of_its_oxygens_on_Si": 0.24, "share_of_its_oxygens_on_Hf": 0.52}}, "Si_O_Si_bridges": 42, "oxygens_on_one_Si": 12, "O_O_bonds": 0}, "structure_from_the_learned_potentials": {"cell_angstrom": [10.5, 10.5, 29.0], "elements": "O O O O O O Si Si Si O O O Si O Si Si Si Si O O O O O Si O O O Si O O Si O O O Si O O O Si O O Si O O O O O Si Si O Si O O O O O Si O O Si O Si O Si Si Si O O Si O O O O Hf Hf O Hf Hf O O Hf O O O Hf O O O O O O O Hf O Hf O O O O O Hf Hf O O O Hf Hf Hf O Hf O Hf O O O Hf O Hf O O O O O Hf O O O O O Hf O O Hf O Hf O O O Hf O O Hf Hf O O Zr Zr O O O Sn O Zr Zr O O O O O O O Zr Zr O Sn O O O", "tags": "110011000000110100011000011101011011011011000001000010111000010101010111122221121222212121222121212221222112111121121212212111122212111111112212111111111111111111111111", "positions_angstrom": [[5.852, 4.425, 16.217], [3.442, 5.685, 10.659], [2.245, 6.961, 5.806], [9.739, 0.756, 5.02], [0.848, 6.229, 11.759], [6.765, 10.06, 10.016], [4.377, 3.445, 6.588], [8.325, 4.834, 6.368], [2.793, 5.748, 6.735], [3.972, 4.904, 5.956], [1.731, 2.239, 8.658], [9.006, 8.667, 5.348], [3.727, 1.304, 11.324], [2.368, 2.146, 11.108], [6.05, 4.673, 8.596], [7.394, 0.066, 11.42], [5.438, 9.182, 6.424], [8.047, 7.608, 6.145], [8.058, 1.578, 6.791], [4.871, 2.433, 11.568], [4.399, 7.993, 10.366], [2.16, 9.079, 7.557], [0.265, 2.458, 6.596], [9.608, 6.411, 8.379], [4.755, 3.789, 8.148], [6.637, 3.779, 9.868], [5.696, 1.145, 16.545], [10.385, 10.391, 10.838], [3.973, 8.956, 5.749], [9.119, 4.882, 12.183], [6.451, 1.424, 6.668], [1.216, 10.256, 14.352], [4.648, 7.111, 13.317], [10.213, 9.863, 7.227], [10.255, 5.257, 11.098], [0.505, 3.954, 10.454], [1.187, 9.284, 5.149], [5.647, 6.119, 9.142], [7.656, 5.406, 12.678], [9.506, 5.06, 7.481], [9.455, 6.026, 9.913], [2.372, 3.966, 15.081], [5.422, 9.258, 8.067], [1.712, 4.614, 7.206], [3.032, 2.526, 6.474], [6.487, 8.022, 6.018], [5.645, 2.652, 5.956], [4.13, 6.592, 9.5], [9.346, 2.083, 5.93], [3.34, 6.514, 8.047], [2.411, 8.58, 6.021], [6.914, 4.845, 7.215], [6.524, 9.676, 12.497], [8.411, 7.38, 7.754], [10.416, 1.44, 10.392], [8.934, 10.095, 11.473], [1.121, 2.492, 10.151], [0.404, 7.352, 8.15], [8.251, 6.157, 5.431], [1.647, 2.975, 7.229], [6.047, 0.08, 5.865], [2.072, 9.873, 13.044], [5.942, 1.275, 8.201], [6.37, 3.022, 11.313], [10.173, 9.781, 5.606], [5.507, 10.499, 9.101], [8.738, 3.546, 5.446], [4.239, 0.407, 10.042], [0.667, 8.96, 8.171], [6.67, 4.112, 12.481], [0.281, 9.424, 9.628], [3.38, 0.302, 12.586], [5.698, 7.323, 16.075], [2.125, 4.43, 22.448], [9.122, 4.424, 22.454], [0.373, 0.288, 22.156], [0.378, 7.013, 23.549], [7.366, 8.115, 19.869], [3.947, 9.548, 18.337], [7.376, 5.539, 22.169], [9.118, 0.178, 18.638], [7.376, 0.29, 22.163], [5.627, 5.87, 23.98], [0.357, 3.01, 21.965], [3.874, 1.76, 23.549], [3.791, 6.841, 17.899], [2.123, 0.62, 23.966], [7.346, 4.085, 18.32], [5.622, 3.058, 23.934], [2.112, 9.388, 20.281], [2.133, 8.313, 23.912], [3.892, 8.262, 21.961], [0.369, 1.762, 23.548], [9.014, 6.889, 19.924], [3.883, 7.015, 23.548], [0.383, 6.376, 18.324], [9.128, 8.31, 23.926], [5.598, 1.6, 19.946], [2.129, 5.873, 23.972], [2.116, 3.06, 23.915], [5.628, 9.675, 22.444], [0.424, 7.918, 19.798], [9.124, 0.615, 23.974], [3.877, 0.29, 22.154], [5.633, 8.312, 23.924], [7.329, 2.815, 19.931], [5.68, 0.235, 18.507], [5.628, 4.424, 22.457], [3.758, 1.554, 18.141], [3.939, 2.934, 19.827], [2.027, 4.207, 20.068], [3.71, 1.102, 16.023], [5.619, 0.615, 23.972], [7.752, 6.437, 17.506], [2.247, 6.928, 19.928], [7.372, 1.761, 23.556], [2.178, 1.7, 20.153], [9.124, 9.674, 22.447], [5.649, 9.396, 20.297], [9.131, 5.868, 23.978], [3.882, 3.011, 21.968], [0.376, 1.353, 18.461], [3.88, 5.537, 22.164], [2.157, 0.256, 18.74], [7.494, 1.509, 18.248], [5.665, 4.047, 20.433], [1.88, 0.513, 16.678], [9.115, 3.058, 23.932], [7.37, 3.008, 21.971], [2.126, 9.679, 22.441], [7.362, 9.445, 18.331], [0.374, 5.536, 22.163], [3.955, 8.04, 19.712], [9.17, 9.394, 20.277], [0.355, 2.788, 19.894], [9.129, 4.198, 20.305], [10.427, 3.761, 18.044], [9.09, 1.637, 20.141], [2.297, 5.487, 18.334], [5.777, 6.917, 19.524], [0.372, 8.261, 21.963], [7.38, 7.015, 23.556], [9.142, 5.345, 18.585], [7.382, 8.259, 21.966], [2.028, 8.041, 15.987], [0.469, 9.325, 15.979], [2.701, 6.346, 12.405], [0.395, 9.265, 18.258], [9.583, 0.386, 16.561], [2.613, 4.994, 13.831], [5.719, 7.968, 11.88], [2.512, 8.302, 13.229], [6.927, 2.848, 16.622], [10.43, 2.269, 16.475], [1.046, 10.028, 11.844], [7.726, 5.842, 14.235], [0.996, 3.082, 15.041], [7.312, 1.687, 11.508], [2.29, 4.835, 16.446], [4.1, 4.369, 18.433], [4.126, 9.855, 15.123], [5.561, 5.716, 17.704], [3.815, 7.992, 15.168], [3.527, 2.799, 15.103], [7.668, 7.182, 15.647], [8.681, 2.943, 15.833], [9.309, 8.209, 15.569], [7.171, 6.668, 11.769]]}, "structure_after_r2SCAN": {"cell_angstrom": [10.5, 10.5, 29.0], "elements": "O O O O O O Si Si Si O O O Si O Si Si Si Si O O O O O Si O O O Si O O Si O O O Si O O O Si O O Si O O O O O Si Si O Si O O O O O Si O O Si O Si O Si Si Si O O Si O O O O Hf Hf O Hf Hf O O Hf O O O Hf O O O O O O O Hf O Hf O O O O O Hf Hf O O O Hf Hf Hf O Hf O Hf O O O Hf O Hf O O O O O Hf O O O O O Hf O O Hf O Hf O O O Hf O O Hf Hf O O Zr Zr O O O Sn O Zr Zr O O O O O O O Zr Zr O Sn O O O", "tags": "110011000000110100011000011101011011011011000001000010111000010101010111122221121222212121222121212221222112111121121212212111122212111111112212111111111111111111111111", "positions_angstrom": [[6.3, 4.499, 16.088], [3.473, 5.652, 10.611], [2.245, 6.961, 5.806], [9.739, 0.756, 5.02], [0.954, 6.284, 11.776], [6.847, 10.056, 9.984], [4.377, 3.445, 6.588], [8.325, 4.834, 6.368], [2.793, 5.748, 6.735], [3.972, 4.904, 5.956], [1.731, 2.239, 8.658], [9.006, 8.667, 5.348], [3.844, 1.366, 11.305], [2.488, 2.202, 11.085], [6.05, 4.673, 8.596], [7.497, 0.073, 11.386], [5.438, 9.182, 6.424], [8.047, 7.608, 6.145], [8.058, 1.578, 6.791], [4.984, 2.485, 11.55], [4.441, 7.957, 10.41], [2.16, 9.079, 7.557], [0.265, 2.458, 6.596], [9.608, 6.411, 8.379], [4.755, 3.789, 8.148], [6.698, 3.795, 9.84], [6.185, 1.207, 16.39], [10.496, 10.429, 10.854], [3.973, 8.956, 5.749], [9.262, 4.847, 12.132], [6.451, 1.424, 6.668], [1.457, 10.356, 14.297], [4.865, 7.122, 13.296], [10.213, 9.863, 7.227], [10.393, 5.296, 11.08], [0.656, 4.018, 10.424], [1.187, 9.284, 5.149], [5.67, 6.13, 9.124], [7.82, 5.423, 12.605], [9.506, 5.06, 7.481], [9.539, 6.044, 9.918], [2.8, 3.992, 14.949], [5.422, 9.258, 8.067], [1.712, 4.614, 7.206], [3.032, 2.526, 6.474], [6.487, 8.022, 6.018], [5.645, 2.652, 5.956], [4.154, 6.586, 9.482], [9.346, 2.083, 5.93], [3.34, 6.514, 8.047], [2.411, 8.58, 6.021], [6.914, 4.845, 7.215], [6.647, 9.665, 12.461], [8.411, 7.38, 7.754], [10.513, 1.494, 10.472], [9.038, 10.113, 11.466], [1.214, 2.533, 10.168], [0.404, 7.352, 8.15], [8.251, 6.157, 5.431], [1.647, 2.975, 7.229], [6.047, 0.08, 5.865], [2.262, 9.922, 12.986], [5.942, 1.275, 8.201], [6.484, 3.049, 11.292], [10.173, 9.781, 5.606], [5.56, 10.494, 9.098], [8.738, 3.546, 5.446], [4.317, 0.417, 10.052], [0.667, 8.96, 8.171], [6.819, 4.133, 12.454], [0.343, 9.472, 9.623], [3.544, 0.379, 12.572], [6.16, 7.436, 15.989], [2.643, 4.528, 22.292], [9.64, 4.522, 22.298], [0.891, 0.386, 22.001], [0.896, 7.111, 23.394], [7.874, 8.215, 19.725], [4.465, 9.644, 18.18], [7.894, 5.637, 22.014], [9.616, 0.285, 18.525], [7.894, 0.388, 22.008], [6.145, 5.968, 23.825], [0.875, 3.108, 21.81], [4.392, 1.858, 23.393], [4.282, 6.939, 17.695], [2.641, 0.718, 23.811], [7.83, 4.181, 18.159], [6.14, 3.156, 23.778], [2.626, 9.484, 20.123], [2.651, 8.411, 23.757], [4.41, 8.36, 21.805], [0.887, 1.86, 23.393], [9.506, 6.982, 19.758], [4.401, 7.113, 23.393], [0.884, 6.467, 18.193], [9.647, 8.409, 23.771], [6.101, 1.705, 19.787], [2.647, 5.972, 23.817], [2.634, 3.158, 23.76], [6.146, 9.773, 22.289], [0.929, 8.001, 19.657], [9.643, 0.713, 23.818], [4.395, 0.388, 21.999], [6.151, 8.41, 23.768], [7.83, 2.924, 19.778], [6.197, 0.328, 18.354], [6.146, 4.522, 22.301], [4.256, 1.656, 17.99], [4.442, 3.026, 19.674], [2.517, 4.316, 19.911], [4.194, 1.152, 15.868], [6.137, 0.713, 23.816], [8.256, 6.517, 17.324], [2.772, 7.03, 19.765], [7.89, 1.859, 23.4], [2.689, 1.807, 20.014], [9.642, 9.772, 22.291], [6.165, 9.501, 20.144], [9.649, 5.966, 23.822], [4.4, 3.109, 21.812], [0.888, 1.45, 18.328], [4.398, 5.635, 22.008], [2.669, 0.364, 18.598], [7.988, 1.61, 18.11], [6.183, 4.154, 20.272], [2.389, 0.556, 16.549], [9.633, 3.156, 23.776], [7.888, 3.106, 21.815], [2.644, 9.777, 22.285], [7.876, 9.541, 18.185], [0.892, 5.634, 22.008], [4.469, 8.14, 19.549], [9.671, 9.484, 20.142], [0.861, 2.9, 19.736], [9.64, 4.307, 20.145], [10.9, 3.849, 17.878], [9.598, 1.742, 20.003], [2.795, 5.587, 18.175], [6.28, 7.03, 19.361], [0.89, 8.359, 21.808], [7.898, 7.113, 23.4], [9.638, 5.441, 18.418], [7.9, 8.358, 21.81], [2.417, 8.066, 15.921], [0.878, 9.357, 15.909], [2.837, 6.432, 12.35], [0.862, 9.354, 18.142], [10.046, 0.464, 16.466], [2.925, 5.051, 13.724], [5.873, 7.958, 11.825], [2.726, 8.371, 13.152], [7.393, 2.926, 16.468], [10.89, 2.344, 16.331], [1.192, 10.054, 11.816], [7.988, 5.926, 14.13], [1.435, 3.106, 14.875], [7.4, 1.692, 11.474], [2.754, 4.843, 16.326], [4.591, 4.483, 18.312], [4.548, 9.871, 15.016], [6.061, 5.794, 17.563], [4.222, 8.012, 15.144], [3.978, 2.851, 14.947], [8.088, 7.295, 15.495], [9.147, 3.019, 15.693], [9.728, 8.283, 15.392], [7.317, 6.664, 11.667]]}, "run_times": ["melt and quench of 2 cells with the learned potential PET-MAD, 64 runs (168 atoms): 4,384 to 7,392 s each on 4 vCPUs (AMD EPYC).", "r²SCAN relaxation, 128 runs (168 atoms): 112 to 1,447 s each on 16 vCPUs (AMD EPYC, Intel Xeon).", "HSE06 single point, 4 runs (168 atoms): 461 to 690 s each on 16 vCPUs (AMD EPYC, Intel Xeon)."]}